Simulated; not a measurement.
{"formula": "TlGaSe2", "space_group": "C2/c", "property": "the band gap in LAK, TASK, mTASK or HLE17, semilocal stand-ins for a hybrid", "method": {"name": "a meta-GGA made for gaps, starting from the crystal as relaxed in r²SCAN+rVV10", "program": "VASP 6.6.1", "settings": {"functional": "TASK"}, "run_in": "TASK", "in_general": "Each meta-GGA is self-consistent on the ground state's structure and magnetic order, without spin–orbit coupling. Against measured gaps, our mean signed errors for s–p semiconductors and for insulators over 4.5 eV were: TASK +0.1 and −0.5 eV, mTASK +0.4 and +0.5, LAK −0.2 and −2.4, HLE17 −0.3 and −1.7, and r²SCAN −0.6 and −2.5. All were low for oxides with empty d shells, and TASK averaged −0.7 in oxides and fluorides. VASP gives the levels, and our own scripts find the band edges. Any check in GPAW calls Libxc through a wrapper of our own for LAK and HLE17, and makes some of its PAW files afresh.", "caveats": ["With Tl, Pb or Bi, TASK's gaps lay 0.9 eV over the measured ones on average in our 15 tests, partly for want of spin–orbit coupling."]}, "notes": ["With Tl, Pb or Bi, TASK's gaps lay 0.9 eV over the measured ones on average in our 15 tests, partly for want of spin–orbit coupling."], "values": {"band_gap_in_TASK_in_eV": 2.44, "excess_of_the_least_direct_gap_over_the_band_gap_in_TASK_in_eV": 0.05}, "structure": {"cell": {"a": 10.753, "b": 10.746, "c": 15.628, "beta": 100.84}, "sites": [["Tl", "8f", 0.0471, 0.2002, 0.391], ["Tl", "8f", 0.2165, 0.4426, 0.119], ["Ga", "8f", 0.0999, 0.1839, 0.6622], ["Ga", "8f", 0.1475, 0.4311, 0.8405], ["Se", "4e", 0, 0.4337, 0.25], ["Se", "4e", 0, 0.9546, 0.25], ["Se", "8f", 0.0499, 0.306, 0.9361], ["Se", "8f", 0.2045, 0.0632, 0.5667], ["Se", "8f", 0.2391, 0.1936, 0.2469]], "relaxed_in": "r²SCAN+rVV10", "starting_structure": "a measured one from the Crystallography Open Database"}, "notes_on_the_results": {"notes": ["Band gap in TASK, by VASP, on the structure that r²SCAN+rVV10 gave: 2.44 eV, indirect, from Γ to a point near k = (0, 0.22, 0). At their nearest, the two edges' k-points lie 0.13 Å⁻¹ apart. The least direct gap is 2.49 eV, at Γ. Here k is in the reciprocal axes of the conventional cell.", "Band gap in r²SCAN+rVV10 itself, by our DFT code in the ground state: 1.52 eV, indirect, from Γ to a point near k = (0, 0.24, 0)."]}, "run_times": {"this_calculation": ["VASP, TASK ground state and band-edge search (32 atoms, 16 k-points): 80 min on 16 vCPUs (AMD EPYC)."]}}